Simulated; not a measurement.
{"what": "Modifying a surface, as before an etch: OH replaced by Cl, on a rearranged form of amorphous InGaZnO₄ with OH", "coverage": "2 exchanges in the cell, which is 1.7 per nm²", "series": "The coverage changes, through 1, 2, 4, 6 and 8 in the cell.", "method": "Plane-wave PAW DFT in our DFT code, with a smooth cutoff centred on 570 eV, a Γ-centred 2×2 mesh, a dipole correction, and Gaussian smearing of 0.02 eV, extrapolated to zero. Slabs and gases were relaxed in r²SCAN+rVV10. RPBE, rev-vdW-DF2 and HSE06 are single points on the r²SCAN+rVV10 structures and lattice, and of those only rev-vdW-DF2 has dispersion. The cell keeps the untreated lattice, so a modified layer can be strained. Energies have no zero-point, thermal or spin–orbit terms, and none is a barrier. Each slab's energy had a search for lower electronic states, spin-polarised ones included (a lighter one in HSE06). Each gas is the lowest of a few shapes, in each functional's own lowest spin, which needn't be the measured ground state.", "starting_surface": "Ga₁₂In₁₂Zn₁₂H₁₄O₅₅, over 116.4 Å². The slab was cut from a glass that the learned potential PET-MAD-S 1.6 quenched from the melt, and that r²SCAN+rVV10 relaxed to zero stress. Its lower part is held, and carries three split water molecules. That potential placed the water, and annealed the slab, and r²SCAN+rVV10 then chose among several forms. This is one patch of 1.2 nm² of one glass, whose sites differ from each other and from other patches'. All that, and any count in its name, describes the surface as it was first made. A further search with nothing added, on learned potentials and then in DFT, found a rearranged form, which is the start here. Its energy against the first, in eV a cell, is -0.44 in r²SCAN+rVV10, -0.20 in RPBE and -0.43 in rev-vdW-DF2. Back bonds broken: 3 Ga–O, 2 In–O and 1 Zn–O. New ones: 2 In–O, 1 Ga–O and 1 Zn–O. A real surface needn't have this form.", "search": "Basin hopping with short anneals, on the learned potentials PET-MAD-XS and PET-MAD-S (1.6), which have no spin, tried 5,028 structures, with the added atoms on the surface, in its bonds and beneath it. The lowest from a search that began on the surface as it was first made was a start and a candidate too. The lowest structures with other added elements were also tried here, first on a learned potential. The surface's own atoms could move, but none was added or lost beyond the exchange, which fixes only the net composition. A structure didn't count if a molecule had come off (but for a hydride that hydrogen bonds hold), if two like added atoms had bonded, if one lay among the held atoms, or if it stood over 6 Å above the starting top. DFT calculated 17 of them and relaxed 14, with PET-MAD-S choosing the optimiser's steps. The lowest in this cell needn't be the real surface's form, nor one that it can reach.", "known_errors": "This surface's values haven't been checked against measurements. On elemental metals, r²SCAN+rVV10 overbound 14 measured adatoms by a mean 12% of their bonds (0.41 eV), and RPBE erred by 5%. Against nine measured enthalpies of reactions among main-group gases, the bare electronic energies were off by a mean 2% (0.16 eV) in r²SCAN+rVV10, 8% in RPBE, 5% in rev-vdW-DF2 and 2% in HSE06. Against four of tungsten's fluorides, which also lack spin–orbit coupling, r²SCAN+rVV10 overbound by a mean 7% (0.9 eV). Removal energies haven't been checked against measurements, and aren't etch rates. They can jump by several eV between coverages, with how well the hole heals. Of about 1,600 whose remaining atoms another calculation also reached, a fifth were over 10% lower with the rest in its lowest known form. RPBE's removal energies can be far below the others'. In one test each on Si, TiN and HfO₂, relaxing the slabs in RPBE at its own volume raised them by 1, 5 and 19% (up to 0.65 eV), which closed under a fifth of that difference. A second search, twice as hard and from another seed, ended over 0.05 eV a cell above or below the first in 3 of 78 plain overlayers, and in 33 of 76 rebuilt layers. Those 33 differed by a median 3% of the mean reaction energy (0.04 eV), and four by over 10%. On the same structures and one k-point, VASP differed from our DFT code by a mean 0.7% in both 173 reaction energies (0.01 eV) and 100 removal energies (0.03 eV).", "lowest_structure_in_r²SCAN+rVV10": "The added atoms lie on the surface, and break none of its back bonds.", "reaction_energies_eV (negative is downhill)": [{"reaction": "OH(surface) + HCl(g) → Cl(surface) + H₂O(g)", "mean_from_the_starting_surface": {"r²SCAN+rVV10": -0.79, "RPBE": -0.77, "rev-vdW-DF2": -0.79, "HSE06": -0.81}, "methods_on_its_sign": "they agree", "mean_from_1_to_2_in_the_cell": {"r²SCAN+rVV10": -0.69, "RPBE": -0.57, "rev-vdW-DF2": -0.65, "HSE06": -0.67}}, {"reaction": "OH(surface) + 1/2 Cl₂(g) → Cl(surface) + 1/2 O₂(g) + 1/2 H₂(g)", "mean_from_the_starting_surface": {"r²SCAN+rVV10": 0.73, "RPBE": 0.69, "rev-vdW-DF2": 0.78, "HSE06": 0.83}, "methods_on_its_sign": "they agree"}], "taking_off_an_atom": {"about": "The energy to take one atom of the surface into the gas, alone or with ligands from within 5 Å. PET-MAD-S ranked up to 12 unlike atoms that have enough within that reach, mostly with only their own and the nearest others, and DFT relaxed what the easiest of those left behind. That had no further search, so each value is an upper bound on its reaction's energy in this cell. A lone atom was taken from a modified site. Bonds and moves are net changes, since a like atom can drop into the hole. Only these products were tried.", "from_this_surface": [{"leaves_as": "ZnCl₂(g)", "its_unpaired_electrons_in_r²SCAN+rVV10": 0, "energy_eV": {"r²SCAN+rVV10": 4.57, "RPBE": 2.83, "rev-vdW-DF2": 4.07, "HSE06": 3.66}, "methods_on_the_sign": "they agree", "bonds_cut": {"Zn–O": 4, "Ga–Cl": 1, "In–Cl": 1}, "net_bonds_gained_by_the_rest": {"Zn–O": 1, "Ga–O": 1}, "its_ligands": "It had none of its 2 ligands, and took 2 from other atoms.", "atoms_tried": 4, "largest_move_of_the_rest_Å": 1.51, "with_the_rest_in_its_lowest_known_form": {"about": "Another calculation reached a lower structure of the remaining atoms, by taking ZnBr₂ off the surface with OH replaced by Br (2 in the cell), in another structure of that surface. Getting there from this one may take several hops, which weren't calculated.", "energy_eV": {"r²SCAN+rVV10": 3.56, "RPBE": 1.78, "rev-vdW-DF2": 3.05, "HSE06": 2.55}}}]}, "the_modified_layer": {"about": "All in r²SCAN+rVV10, as means over each group. For the surface's own atoms, two numbers are the values before and after the modification. Bonds are judged by distance. A back bond joins two of the starting surface's atoms, other than H and terminal groups, and counts as broken once it's 25% longer or another atom has gone into it. ICOHP (more negative for a stronger covalent bond, and not a bond energy) and the bond order ICOBI come from our DFT code's own, still provisional projection, and compare only between bonds of the same elements. Bader's charges are left out where their basins are in doubt. Löwdin's depend on the projection, and show only trends.", "added_atoms": [{"atoms": "1 Cl, bonded to 1 Ga", "height_over_those_Å": 1.52, "Bader_charge_e": -0.62, "Löwdin_charge_e": -0.27, "Cl–Ga": {"length_Å": 2.158, "ICOHP_eV": -7.01, "ICOBI": 0.87}}, {"atoms": "1 Cl, bonded to 1 In", "height_over_those_Å": 1.87, "Bader_charge_e": -0.66, "Löwdin_charge_e": -0.41, "Cl–In": {"length_Å": 2.415, "ICOHP_eV": -5.27, "ICOBI": 0.71}}], "lowest_and_highest_added_atom_over_the_starting_top_Å": [-1.02, -0.2], "mean_distance_to_the_nearest_like_added_atom_Å": {"Cl": 3.75}, "the_surface's_atoms": [{"atoms": "1 Ga, bonded to 1 Cl of the added atoms", "rise_Å": -0.02, "Bader_charge_e": [1.96, 1.88], "change_of_Löwdin_charge_e": -0.15, "back_bonds_an_atom": {"before": 3.0, "kept": 3.0}, "kept_back_bonds": {"to": "O", "length_Å": [1.857, 1.852], "ICOHP_eV": [-6.12, -6.13], "ICOBI": [0.635, 0.643]}}, {"atoms": "1 In, bonded to 1 Cl of the added atoms", "rise_Å": 0.13, "Bader_charge_e": [1.98, 1.93], "change_of_Löwdin_charge_e": -0.12, "back_bonds_an_atom": {"before": 6.0, "kept": 5.0, "lost_in_the_exchange": 1.0}, "kept_back_bonds": {"to": "O", "length_Å": [2.209, 2.215], "ICOHP_eV": [-3.2, -3.14], "ICOBI": [0.38, 0.374]}}], "broken_back_bonds_in_the_cell": 0}, "levels_eV": {"about": "The edges are the highest filled and lowest empty levels on the mesh, from the vacuum over the top face. The whole slab's are often states of its untreated back, so the upper half's take only levels with a third or more of their weight above about the starting slab's middle, and can jump by 1 eV or more as a level crosses that share. They are a thin slab's, which may be surface states, and aren't the bulk's ionisation energy or electron affinity.", "edges": {"r²SCAN+rVV10": {"before": {"whole_slab": [-6.23, -4.21], "upper_half": [-6.33, -4.21]}, "after": {"whole_slab": [-6.89, -4.85], "upper_half": [-7.21, -4.85]}}, "HSE06": {"before": {"whole_slab": [-6.98, -3.91], "upper_half": [-7.24, -3.91]}, "after": {"whole_slab": [-7.65, -4.56], "upper_half": [-8.06, -4.56]}}}, "rise_of_the_vacuum_level_over_the_held_atoms'_potential": {"r²SCAN+rVV10": 0.64, "RPBE": 0.63, "rev-vdW-DF2": 0.61, "HSE06": 0.65}}, "other_structures": {"others_that_r²SCAN+rVV10_relaxed_to_within_0.01_to_0.2_eV_a_cell": 5, "some_with_other_sites_or_bonds (which needn't be the next lowest)": [{"r²SCAN+rVV10_energy_above_this_one_eV_a_cell": 0.07, "added_atoms": "1 Cl bonded to 1 In; 1 Cl bonded to 2 Zn. Broken bonds of the surface's own: 0."}, {"r²SCAN+rVV10_energy_above_this_one_eV_a_cell": 0.27, "added_atoms": "1 Cl bonded to 1 Ga; 1 Cl bonded to 1 In. Broken bonds of the surface's own: 4. New ones: 5."}]}, "structure": {"about": "Relaxed in r²SCAN+rVV10, in Cartesian Å, and without its 68 deepest atoms.", "cell": [[10.829, 0.0, 0.0], [0.318, 10.751, 0.0], [0.0, 0.0, 32.0]], "added": ["Cl 2.28 1.06 13.76", "Cl 5.96 10.37 12.94"], "others": ["H 11.06 10.30 13.81", "H 0.60 4.25 13.79", "O 10.28 10.05 13.30", "H 4.18 3.78 13.09", "O 0.51 3.90 12.90", "O 10.24 6.49 12.78", "H 9.76 2.96 12.76", "O 7.24 5.09 12.69", "H 3.64 9.51 12.50", "O 8.98 2.50 12.40", "Zn 10.27 8.37 12.36", "Ga 8.45 6.31 12.24", "O 3.74 3.80 12.23", "Zn 9.50 0.64 12.00", "In 1.96 2.55 11.89", "O 3.13 9.06 11.81", "O 8.32 8.07 11.80", "Ga 7.84 3.75 11.62", "Ga 0.17 5.22 11.52", "Ga 7.21 9.47 11.42", "O 0.47 1.12 11.16", "Zn 1.75 10.15 11.01", "O 6.45 2.78 10.87", "O 9.19 5.06 10.85", "O 8.08 0.01 10.78", "O 1.38 6.44 10.77", "Ga 4.69 3.28 10.70", "O 11.08 8.92 10.66", "H 1.08 7.37 10.63", "O 1.09 3.89 10.38", "O 3.49 1.92 10.35", "Zn 4.16 8.67 10.25", "O 6.11 8.62 10.17"]}, "run_times": ["r²SCAN+rVV10 relaxation of the starting surface in our DFT code, with other functionals' single points, 2 runs (105 atoms): 732 to 1,729 s each on 16 vCPUs (AMD EPYC, Intel Xeon).", "r²SCAN+rVV10 relaxations of a gas in our DFT code, with other functionals' single points, 6 runs (2 to 3 atoms): 29 to 800 s each on 8 vCPUs (AMD EPYC).", "r²SCAN+rVV10 relaxations with the treatment undone, in our DFT code (105 atoms): 727 s on 16 vCPUs (AMD EPYC).", "HSE06 single points in our DFT code, from r²SCAN+rVV10's states, 2 runs (103 to 105 atoms): 1,013 to 1,409 s each on 32 vCPUs (AMD EPYC, AMD EPYC 9755).", "basin hopping on the learned potentials PET-MAD-XS and PET-MAD-S (1.6), 2 runs (103 atoms): 1,259 to 1,486 s each on 16 vCPUs (AMD EPYC).", "r²SCAN+rVV10 relaxations of a coverage's candidates in our DFT code, with other functionals' single points (103 atoms): 3,891 s on 16 vCPUs (Intel Xeon).", "relaxations with a learned potential, and not DFT (103 atoms): 2 s on one shared H100.", "r²SCAN+rVV10 relaxations of the surfaces that products leave behind, in our DFT code, with other functionals' single points (100 atoms): 1,493 s on 16 vCPUs (Intel Xeon 6975P-C)."]}